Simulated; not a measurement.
{"formula": "Sr2AuZn3Sn4", "space_group": "P-4m2", "property": "plasma frequency and Fermi velocity", "method": {"name": "r²SCAN", "program": "The DFT code and BoltzTraP2 26.3.1", "known_error": "In our tests on 28 metals, its plasma frequencies missed the measured ones by 13% in the median and were mostly too high, most of all in the magnets Fe and FeSn, at 1.7 and 2.6 times the measured."}, "notes": ["The remaining notes are on the crystal's structure and ground state.", "r²SCAN puts grey tin, the reference for Sn, about 0.1 eV per atom too far below white tin, the metal (against the real difference in Mehl et al., arXiv:2010.07168). So a metal's formation energy can be about 0.1 eV too high for each Sn atom, as our fit to measured intermetallics also finds, with a wide scatter. That changes its energy above the hull only where elemental Sn is a competing phase."], "caution": "Some of these results are doubtful; see the notes after them.", "structure": {"cell": {"a": 4.668, "c": 11.265}, "sites": [["Sr", "2g", 0, 0.5, 0.2405], ["Au", "1a", 0, 0, 0], ["Zn", "1b", 0.5, 0.5, 0], ["Zn", "2g", 0, 0.5, 0.6362], ["Sn", "1c", 0.5, 0.5, 0.5], ["Sn", "1d", 0, 0, 0.5], ["Sn", "2g", 0, 0.5, 0.8682]], "relaxed_in": "r²SCAN", "starting_structure": "a calculated one from the Alexandria database"}, "values": {"plasma_frequency_eV": null, "rms_fermi_velocity_1e5_m_per_s": null, "resistivity_times_mean_free_path_1e-16_ohm_m2": null}, "ground_state": {"method": "r²SCAN", "program": "dft", "energy_above_hull_meV_per_atom": 19, "magnetic_order": "none"}, "notes_on_the_results": {"notes": ["BoltzTraP2 interpolated the bands from 1350 irreducible k-points. The sums over the Fermi surface are at 300 K, without spin–orbit coupling. The plasma frequency is Drude's, unscreened. All electrons are taken to have one mean free path λ, which isn't calculated. Correlations that make electrons heavier are left out. The figures below failed a check, so they are only a guide, and aren't given as values.", "The plasma frequency is 4.24 eV in the ab plane and 3.33 along c, with a root mean square of 3.96. The root-mean-square velocity is 7.10 × 10⁵ m/s.", "The resistivity times λ is 21.4 × 10⁻¹⁶ Ω m² in the ab plane and 32.7 along c, with a harmonic mean of 24.2.", "These figures aren't quite converged: between the two densest k-meshes that were used, the lowest, the middle and the highest plasma frequency differ by 0.08, 0.26 and 0.26 eV, and their root mean square by 5%.", "These figures fail our check of the slopes at some points, where the interpolated ones are about 11% too shallow."]}, "run_times": {"this_property": ["r²SCAN single point with band energies (10 atoms, 196 k-points, bands at 40 k-points): 35 s on 4 vCPUs (AMD EPYC).", "r²SCAN single point with band energies, 8 runs (10 atoms, 196 k-points): from 24 s (bands at 92 k-points) to 1.9 min (bands at 1,350 k-points) on 16 vCPUs, summing to 6.5 min.", "BoltzTraP2, band interpolation and Boltzmann transport, 5 runs (10 atoms, 6 bands): from 3 s (40 irreducible k-points) to 19 s (1,350 irreducible k-points) on 4 vCPUs (AMD EPYC), summing to 42 s.", "Together these used 1.8 vCPU-hours."]}}